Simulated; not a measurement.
{"molecule": "SF3", "what": "The cross section and rate for the ionisation of sulfur trifluoride by electrons, with its polarisability, in the gas", "formula": "F3S", "about": "Each species is calculated as one molecule in vacuum, in its lowest form found. Molecules are chosen to fill series, and some have never been made.", "series": ["The ions of MF3, in the gas", "The ions of SF2X, in the gas", "The ions of SFₙ, in the gas", "The ions of SF₃₋ₙClₙ, in the gas"], "method": {"structure": "The lowest form found of the neutral, a doublet, from starts that the learned potential OrbMol-v2 proposed. It was relaxed in ωB97X-D3(BJ), in PySCF.", "cross_section": "The binary-encounter-Bethe (BEB) model of Kim and Rudd (Phys. Rev. A 50, 3954), a formula with no fitted constant, on the binding and kinetic energies of Hartree–Fock orbitals from PySCF 2.15.1. Those are in def2-TZVP. The level with the largest share (95%) of the orbital that ωB97X-D3(BJ)'s ion lacks is moved to ωB97M-V's vertical ionisation energy, as is any that lies above that, and the others keep Hartree–Fock's energies, which are often too deep. The rates depend strongly on those levels, so they're rougher than the peak. It's the total over all the ions that a collision gives, but leaves out excitation followed by autoionisation. Orbitals of like energies are listed together. Atoms beyond Ne have that basis uncontracted, and SBKJC core potentials, after Huo and Kim (Chem. Phys. Lett. 319, 576). Ionisation from those cores is left out.", "on_G₀W₀'s_levels": "The same sum, on ωB97X-D3(BJ)'s orbitals in that basis, with their binding energies from PySCF's G₀W₀ (density-fitted, by analytic continuation), and with no level moved. Each estimates a band of the photoelectron spectrum, without spin–orbit coupling, though beyond about 20 eV a real band often breaks up into satellites. Levels that DFT puts deeper than 40 eV only keep DFT's energies, and are marked so. A level's make-up is Löwdin's, in the free atoms' orbitals. Each spin has levels of its own, which only roughly stand for the ion's multiplets.", "dipole_and_polarisability": "ωB97M-V without its VV10 term, in PySCF, with all electrons in x2c-TZVPPall and diffuse functions. The polarisability is the electronic part alone, from the dipole in small static fields."}, "checks_against_measurements": ["On 13 measured peak cross sections of main-group molecules (etchants, CO2 and halides of Si, Ga, Ge and Sn), BEB on Hartree–Fock's levels is off by a mean of 1.54 Å² (20.6%), and it misses the limits that were set beforehand (20% in values, 50% in their differences, and 85% of those with the right sign). Its mean signed error is -9.8%, and its largest is 3.71 Å². Its differences between related molecules are 38% off, and 10 of the 11 that are clearly not zero have the right sign. On those 13, BEB on G₀W₀'s levels is off by 22.7%, and misses the limits too. On 7 more (alcohols, oxides of nitrogen and C2H2), which are too few to judge, the two are off by 12.5% and 20.6%, or 16.1% and 19.5% with a rough value for SiMe4.", "The rates, and the cross sections away from the peak, aren't checked.", "On 240 measured photoelectron bands up to 20 eV, of 50 small closed-shell molecules with no metal (matched in order), G₀W₀ is off by a mean of 0.24 eV (1.6%) and at most 1.0 eV, which passes the limit of 3% that was set beforehand. On 58 measured first bands of closed shells, many with heavy atoms, G₀W₀ is off by a mean of 0.15 eV (1.3%) and at most 0.5 eV, which passes the limit of 3% that was set beforehand. Radicals' aren't checked.", "On 16 measured polarisabilities (of hydrides, halides, three metallocenes and OsO4), ωB97M-V is off by a mean of 0.31 Å³ (3.6%), which passes the limit of 6% that was set beforehand, as do its trends. It had no case like this one, so this counts as unchecked."], "vertical_ionisation_energy_eV": {"ωB97M-V": 11.16, "PBE0-D3(BJ)": 11.33, "r²SCAN-D4": 11.08, "B2GP-PLYP-D3(BJ)": 11.22, "CCSD(T)": 11.17}, "Hartree–Fock_orbitals_[binding_eV,kinetic_eV,electrons]": [[13.2, 52.9, 1, "moved to the ionisation energy"], [13.8, 61.9, 1], [14.9, 69.9, 1], [17.6, 89.1, 3], [17.8, 82.7, 2], [18.0, 86.8, 1], [19.0, 83.4, 2], [20.1, 79.7, 2], [20.4, 74.5, 1], [21.4, 67.3, 2], [22.0, 65.4, 1], [22.3, 72.3, 2], [27.1, 54.0, 1], [28.8, 50.0, 1], [43.7, 102.8, 4], [46.6, 92.3, 2], [716.6, 1013.4, 6]], "BEB_cross_section_Å²": {"12 eV": 0.0306, "15 eV": 0.17, "20 eV": 0.65, "30 eV": 2.25, "50 eV": 4.2, "70 eV": 5.06, "100 eV": 5.47, "200 eV": 5.05, "500 eV": 3.34, "1000 eV": 2.13}, "its_peak": {"eV": 114, "Å²": 5.5}, "BEB_rate_coefficient_for_Maxwellian_electrons_m³_per_s": {"kT = 2 eV": {"value": 2.7e-17, "with_the_methods'_highest_and_lowest_ionisation_energies": [2.5e-17, 2.8e-17]}, "kT = 3 eV": {"value": 3e-16, "with_the_methods'_highest_and_lowest_ionisation_energies": [2.9e-16, 3.1e-16]}, "kT = 5 eV": {"value": 2.9e-15, "with_the_methods'_highest_and_lowest_ionisation_energies": [2.8e-15, 2.9e-15]}, "kT = 10 eV": {"value": 2.2e-14, "with_the_methods'_highest_and_lowest_ionisation_energies": [2.2e-14, 2.2e-14]}}, "on_G₀W₀'s_levels": {"G₀W₀_levels_[binding_eV,kinetic_eV,electrons,make-up]": [[11.4, 57.0, 1, "61% S 3p, 36% F 2p"], [13.0, 71.6, 1, "60% F 2p, 23% S 3s"], [13.6, 75.4, 1, "66% F 2p, 21% S 3s"], [15.2, 94.5, 2, "100% F 2p"], [15.6, 83.9, 3, "96% F 2p"], [15.9, 86.6, 1, "96% F 2p"], [16.4, 84.3, 2, "96% F 2p"], [17.6, 80.2, 2, "96% F 2p"], [18.2, 66.7, 1, "79% F 2p, 20% S 3p"], [19.0, 61.2, 1, "69% F 2p, 28% S 3p"], [19.5, 68.2, 2, "69% F 2p"], [19.9, 71.7, 2, "76% F 2p"], [24.4, 56.0, 1, "42% S 3s, 38% F 2p"], [25.2, 54.1, 1, "46% S 3s, 33% F 2p"], [37.4, 103.2, 4, "88% F 2s"], [40.2, 88.9, 2, "76% F 2s"], [674.8, 1012.9, 6, "100% F 1s", "DFT's"]], "BEB_cross_section_Å²": {"12 eV": 0.0208, "15 eV": 0.193, "20 eV": 1.04, "30 eV": 3.03, "50 eV": 5.22, "70 eV": 6.13, "100 eV": 6.52, "200 eV": 5.9, "500 eV": 3.85, "1000 eV": 2.44}, "its_peak": {"eV": 108, "Å²": 6.53}, "BEB_rate_coefficient_for_Maxwellian_electrons_m³_per_s": {"kT = 2 eV": 3.3e-17, "kT = 3 eV": 4.2e-16, "kT = 5 eV": 4e-15, "kT = 10 eV": 2.9e-14}, "agreement": "Its first level, at 11.37 eV, is 2% above ωB97M-V's vertical ionisation energy. Its peak is 19% above that on Hartree–Fock's levels, and its rate at kT = 3 eV is 37% above theirs."}, "in_ωB97M-V": {"dipole_moment_D": 0.72, "mean_polarisability_Å³": 4.08}, "atoms_in_ωB97X-D3(BJ)_Å": "S 0.000 0.000 0.000; F 1.392 -0.865 -0.251; F -0.365 -0.262 -1.506; F -1.143 1.201 0.004", "run_times": ["ωB97X-D3(BJ) relaxations of a neutral species, with its vibrations, and its single points in four functionals and with spin–orbit coupling, and its ions at that structure, its Hartree–Fock orbitals and its dipole in small fields, in PySCF (4 atoms): 130 s on 4 vCPUs (AMD EPYC).", "ωB97X-D3(BJ) single points of a neutral and its cation, with the neutral's Hartree–Fock orbitals and G0W0 levels, in PySCF (4 atoms): 32 s on 4 vCPUs (AMD EPYC)."]}